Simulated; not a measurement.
{"fragment": "MoO(CH3)Cl3", "formula": "MoCH3OCl3", "face": "Mo(111)", "about": "Part of a network of reactions for the thermal atomic layer deposition of Mo on itself. The slab was cut from the crystal at rev-vdW-DF2's lattice (a = 3.149 Å), and is 9.7 Å thick, with its lowest 50% of atoms held. In rev-vdW-DF2 its surface energy is 8% above that of the lowest face that was tried, (110). In rev-vdW-DF2's tests of this slab with Cl, CO and an adatom, a finer k-mesh than the energies' moved an energy of adsorption by up to 0.03 eV (1.5%), a wider cell (where the site was the same) by 0.010 eV (0.6%), and more held layers by 0.06 eV (3.7%), where the percentages are of those energies' mean size.", "method": "Plane-wave PAW DFT. rev-vdW-DF2 made the structures and vibrations, from starts that learned potentials proposed, and r²SCAN+rVV10, optB88-vdW and RPBE are single points on those structures. optB88-vdW is close kin to rev-vdW-DF2, so their agreement shows little, and RPBE has no dispersion, so it binds large fragments too weakly. A star marks what is adsorbed. Each fragment is alone in its cell on a clean face, where a film that grows is crowded and rough. Energies are electronic, with no zero-point energy unless they say so. The slab is Mo84, with its lowest 42 atoms held, in a cell of 1.20 nm² by 27.5 Å, with a dipole correction. Its k-mesh is 2×2 shifted for structures and 3×3 shifted for energies, which are extrapolated from a Gaussian smearing of 0.2 eV. Each energy had a search for lower electronic states. rev-vdW-DF2's also tested for a magnet, and the other methods have spin only where it found one. Free molecules and solids were relaxed in rev-vdW-DF2 too, in cells and meshes of their own, and each method has one cutoff for them and the slab. Atoms count as bonded within 1.22 times the sum of their covalent radii plus 0.1 Å, and hollows of different stacking aren't told apart. Wavenumbers are with the slab held still, so by the reduced mass the stretch of a bond to one of its atoms is too low, by up to about half where that atom is much the lighter.", "search": "The learned potential PET-MAD relaxed 112 starts, which were made by docking it at random sites. It then tried 96 changes to the lowest. Another learned potential relaxed 144 more starts. DFT relaxed 5 of the proposed structures.", "known_errors": ["Against 9 binding energies of H, O and small molecules on Ru, Rh and Ir, derived from measurements, the mean absolute error was 0.33 eV (29% of the mean size) in rev-vdW-DF2, 0.49 (43%) in r²SCAN+rVV10, 0.33 (29%) in optB88-vdW and 0.29 (25%) in RPBE. In rev-vdW-DF2, all of them were too strong. RPBE's error is mostly that of NH₃ and two alkanes, which it binds too weakly or not at all. In rev-vdW-DF2, 7 differences between them of over 0.2 eV (0.61 on average) were 25% off, and 100% had the right sign. So rev-vdW-DF2 missed our pass mark (0.2 eV and 25%, with differences under 50% off and 85% right in sign). Trends between faces are barely tested. No measured case had a halogen, a precursor or a large ligand, or was on Mo or a compound.", "In all 26 whole reactions that were checked against tabulated enthalpies (of metal halides, carbonyls and RuO₄), all four methods put the way from the gaseous precursor to the film too far uphill, by a mean 1.6 to 1.9 eV a molecule (47% to 57% of the mean size). Their spread doesn't show this error, and how it's shared among the steps is unknown.", "A random 75 early fragments were searched again, about three times as hard and from another seed. In rev-vdW-DF2 that found a state over 0.1 eV lower (3% of a mean formation energy) in 6 of them, by at most 0.8 eV. The larger ones among them had had about 50 to 65 starts on PET-MAD, where later ones have 112."], "first_starts_that_became_something_else_on_PET-MAD": {"MoO(CH3)Cl* + 2 Cl*": 61, "MoO(CH3)Cl2* + Cl*": 26, "MoOCl2* + CH3* + Cl*": 2, "MoO(CH3)* + 3 Cl*": 2, "others": 1}, "formation_energy_eV": {"reaction": "Mo(solid) + CH4(g) + 3 HCl(g) + H2O(g) → MoO(CH3)Cl3* + 3 H2(g)", "rev-vdW-DF2": -6.1, "r²SCAN+rVV10": -6.65, "optB88-vdW": -6.32, "RPBE": -3.94, "range": "2.71 eV, 47% of their mean size (0.55 eV without RPBE)", "signs": "agree"}, "in_rev-vdW-DF2": {"bonded": "Mo to 7 Mo; Cl to 2 Mo (×3); O to 1 Mo", "bonds_to_the_slab_Å": {"Mo1–Mo(s)": [2.81, 2.92, 2.93, 3.09, 3.13, 3.22, 3.4], "Cl6–Mo(s)": [2.5, 2.55], "Cl7–Mo(s)": [2.51, 2.55], "Cl8–Mo(s)": [2.46, 2.57], "O9–Mo(s)": [1.83]}, "own_bonds_Å": {"Mo1–C2": 2.21, "C2–H3": 1.1, "C2–H4": 1.1, "C2–H5": 1.1, "Mo1–Cl6": 2.63, "Mo1–Cl7": 2.53, "Mo1–Cl8": 2.54, "Mo1–O9": 2.0}, "bader_charge_e": -1.89, "bader_charges_e": {"Mo1": 1.08, "C2": -0.27, "H3": 0.02, "H4": -0.01, "H5": -0.01, "Cl6": -0.6, "Cl7": -0.57, "Cl8": -0.58, "O9": -0.95}, "work_function_eV": {"clean": 4.27, "with_it": 4.59}, "d_band_centre_of_the_bonded_atoms_when_clean_eV": -0.17, "largest_move_of_a_slab_atom_Å": 0.21, "wavenumbers_cm-1": "60 94 126 134 144 155 175 178 195 198 209 226 244 248 268 283 433 464 665 684 718 1137 1394 1404 2937 3024 3056", "poses_and_their_eV_above_it_on_the_structures_mesh": [["Mo to 7 Mo; Cl to 2 Mo (×3); O to 1 Mo", 0.0], ["Mo to 7 Mo; Cl to 2 Mo (×3); O to 1 Mo", 0.04], ["Mo to 6 Mo; Cl to 1 Mo; Cl to 2 Mo (×2); O to 1 Mo", 0.11]], "structure_Å": "Mo1 0.00 0.00 1.37; C2 0.24 0.16 3.57; H3 -0.19 -0.74 4.03; H4 1.31 0.23 3.81; H5 -0.27 1.06 3.95; Cl6 1.26 2.28 1.76; Cl7 -2.10 1.34 1.79; Cl8 1.72 -1.83 1.77; O9 -1.20 -1.51 1.91; Mo(s) 0.13 0.04 -1.54; Mo(s) -2.36 0.54 -0.62; Mo(s) 1.86 2.01 -0.65; Mo(s) 0.95 -2.34 -0.62; Mo(s) -1.60 -1.97 0.18; Mo(s) -0.67 2.55 0.11; Mo(s) 2.77 -0.39 0.08"}, "doubts": ["Some of these results are doubtful; see the notes after them."], "notes_on_the_results": {"doubts": ["In DFT 2 of its 5 starts didn't stay whole, and the lowest of those became MoO(CH3)Cl* + 2 Cl*, so this minimum may be a high and short-lived one, whose energy is no guide to how strongly the face binds it."]}, "run_times": ["a search for a fragment's poses with the learned potential PET-MAD (93 atoms): 1,361 s on 16 vCPUs (Intel Xeon).", "relaxations with a learned potential, and not DFT (93 atoms): 44 s on one shared H100.", "rev-vdW-DF2 relaxation of a slab, 6 runs (84 to 93 atoms): 71 to 997 s each on 16 vCPUs (AMD EPYC, Intel Xeon).", "rev-vdW-DF2 single point on a slab, with a search for lower electronic states, 3 runs (84 to 93 atoms): 73 to 1,657 s each on 16 vCPUs (AMD EPYC, Intel Xeon).", "r²SCAN+rVV10 single point on a slab, with a search for lower electronic states, 2 runs (84 to 93 atoms): 220 to 382 s each on 16 vCPUs (AMD EPYC).", "optB88-vdW single point on a slab, with a search for lower electronic states, 2 runs (84 to 93 atoms): 70 to 201 s each on 16 vCPUs (AMD EPYC, Intel Xeon).", "RPBE single point on a slab, with a search for lower electronic states, 2 runs (84 to 93 atoms): 74 to 80 s each on 16 vCPUs (AMD EPYC).", "rev-vdW-DF2 force constants of an adsorbate by finite differences in the DFT code, 2 runs (93 atoms): 986 to 1,753 s each on 16 vCPUs (AMD EPYC, Intel Xeon)."]}